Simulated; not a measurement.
{"series": "Crystals of M(C5H5)2(CH6B)2 (C5H5 is c1cc[cH-]c1; CH6B is [BH3-]C)", "what_changes": "the metal M, or the crystal's form", "about": "These values are gathered from the members' own records, and the series may have further members that aren't given here. A pair of members is compared in the methods that have both. The methods disagree on it if two put it in opposite orders, each by more than any stated margin, and it's otherwise too close to tell if one is within that margin. Signs are counted likewise. A percentage is null where the mean size is within the margin. Agreement between methods doesn't show that they're right.", "quantities": [{"quantity": "the static energy of sublimation, in kJ/mol", "methods_and_checks": ["Plane-wave PAW DFT in VASP 6.6.1, at 520 eV, without spin–orbit coupling. rev-vdW-DF2 relaxed the crystal, with its cell and in its starting symmetry unless a mode at Γ proved clearly unstable, and the free molecule. r²SCAN-D4, r²SCAN+rVV10 and, in all but the dearest crystals, PBE0-D4 are single points on those structures. The compound is taken to stay this crystal and to evaporate whole: melting, other crystal forms, the loss of a ligand and decomposition weren't calculated, so a value doesn't show that it can be sublimed. In a check against measurements, rev-vdW-DF2 met our marks for enthalpies and temperatures, but missed our mark for changes between like compounds. They're mostly halides, carbonyls, cyclopentadienyls and β-diketonates, with no amide or alkoxide. Some vibrations, single points and gases' shapes were redone after its first scores. On 69 measured crystals the enthalpy's mean error was 13% in rev-vdW-DF2, 13% in r²SCAN-D4, 19% in r²SCAN+rVV10 and 11% in PBE0-D4, with biases of +8%, +3%, +17% and +3%. Part of that is the measurements', as two of one compound differ by 13% on average, in the 39 that have several. In rev-vdW-DF2 the change between 92 like pairs was off by 14 kJ/mol (81% of its mean size), with the right sign in 40 of the 53 changes of 10 kJ/mol or more. On 29, the kelvins at which a measured pressure is reached were off by 8%, 12%, 8% and 12%, in that order of methods, and the pressures by a mean 1.0, 1.6, 1.0 and 1.7 powers of ten. For the 16 metal-organics, hypothetical packings included, log10 of the calculated pressure over the measured one averaged +1.2, +1.9, +0.1 and +2.4, and 9 M(acac)3's entropies of sublimation were 12 to 20% too high, which r²SCAN+rVV10's high enthalpies offset. Hypothetical packings were off by 24% in 25 enthalpies and 15% in 6 temperatures, in rev-vdW-DF2. The worst temperature, ZrBr4's, was off by -44%."], "members": [{"member": "Zr(C5H5)2(CH6B)2 in Pna2_1, COD 4313243", "rev-vdW-DF2": 125.1, "r²SCAN-D4": 103.4, "r²SCAN+rVV10": 121.8, "PBE0-D4": 102.3}, {"member": "Hf(C5H5)2(CH6B)2 in Pna2_1, hypothetical, packed as its analogue in COD 4313243", "rev-vdW-DF2": 124.1, "r²SCAN-D4": 102.1, "r²SCAN+rVV10": 120.6, "PBE0-D4": 101.5}], "agreement": {"margin": 2.0, "all methods": {"on_each_member's_sign": {"agree": 2, "disagree": 0}, "on_each_pair's_order": {"agree": 0, "disagree": 0, "too_close_to_tell": 1}}, "r²SCAN-D4 against rev-vdW-DF2": {"on_each_member's_sign": {"agree": 2, "disagree": 0}, "on_each_pair's_order": {"agree": 0, "disagree": 0, "too_close_to_tell": 1}, "mean_difference": -21.8, "mean_absolute_difference_as_percent_of_the_mean_size": 17.5, "mean_absolute_difference_in_changes_between_members_as_percent_of_their_mean_size": null}, "r²SCAN+rVV10 against rev-vdW-DF2": {"on_each_member's_sign": {"agree": 2, "disagree": 0}, "on_each_pair's_order": {"agree": 0, "disagree": 0, "too_close_to_tell": 1}, "mean_difference": -3.4, "mean_absolute_difference_as_percent_of_the_mean_size": 2.7, "mean_absolute_difference_in_changes_between_members_as_percent_of_their_mean_size": null}, "PBE0-D4 against rev-vdW-DF2": {"on_each_member's_sign": {"agree": 2, "disagree": 0}, "on_each_pair's_order": {"agree": 0, "disagree": 0, "too_close_to_tell": 1}, "mean_difference": -22.7, "mean_absolute_difference_as_percent_of_the_mean_size": 18.2, "mean_absolute_difference_in_changes_between_members_as_percent_of_their_mean_size": null}}}]}